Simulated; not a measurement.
{"step": "Al(CH3CH(CH2)CH3)(Cp)* → Al(Cp)* + CH3CH(CH2)CH3*", "abbreviations": {"CH3CH(CH2)CH3": "isobutyl, C4H9", "Cp": "cyclopentadienyl, C5H5"}, "face": "CoAl(110)", "about": "Part of a network of reactions for the thermal atomic layer deposition of CoAl on itself. The slab was cut from the crystal at rev-vdW-DF2's lattice (a = 2.839 Å), and is 6.2 Å thick, with its lowest 50% of atoms held and Al and Co outermost. It's the face that NiAl and RhAl have lowest in rev-vdW-DF2, and its surface energy is 5% above that of CoAl's own lowest, (210), at the middle of the film's range of chemical potentials. In rev-vdW-DF2's tests of this slab with Cl, CO and an adatom, a finer k-mesh than the energies' moved an energy of adsorption by up to 0.02 eV (0.8%), a wider cell (where the site was the same) by 0.006 eV (0.3%), and more held layers by 0.04 eV (1.9%), where the percentages are of those energies' mean size. The clean slab has no moment in rev-vdW-DF2, but r²SCAN+rVV10 has a magnetic state that is 41 meV an atom lower, which isn't used.", "method": "Plane-wave PAW DFT in our DFT code. rev-vdW-DF2 made the structures and vibrations, from starts that learned potentials proposed, and r²SCAN+rVV10, optB88-vdW and RPBE are single points on those structures. optB88-vdW is close kin to rev-vdW-DF2, so their agreement shows little, and RPBE has no dispersion, so it binds large fragments too weakly. A star marks what is adsorbed. Each fragment is alone in its cell on a clean face, where a film that grows is crowded and rough. Energies are electronic, with no zero-point energy unless they say so. The slab is Al56Co56, with its lowest 56 atoms held, in a cell of 1.60 nm² by 25 Å, with a dipole correction. Its k-mesh is 2×2 shifted for structures and 2×2 shifted for energies, which are extrapolated from a Gaussian smearing of 0.2 eV. Each energy had a search for lower electronic states. rev-vdW-DF2's also tested for a magnet, and the other methods have spin only where it found one. Wavenumbers are with the slab held still, so by the reduced mass the stretch of a bond to one of its atoms is too low, by up to about half where that atom is much the lighter. Reactants and products are each at their lowest found, and apart, from runs that aren't among those timed here. Atoms count as bonded within 1.22 times the sum of their covalent radii plus 0.1 Å, and hollows of different stacking aren't told apart.", "search": "The learned potential PET-MAD began 18 scans and 40 guesses with the bonds half made, and refined the lowest, which it also tried at 24 other places. Another learned potential climbed from 32 copies of the lowest tops. DFT tried 2 of the lowest paths, and a lower one may exist. Moves between sites and conformers are taken to be faster than the step. One calculator jumped between all these structures, which is the likely cause of any warning on its trajectory's energy.", "known_errors": ["Against 15 barriers of small molecules on Ru, Rh, Ir and NiAl, derived from measurements (three are those of functionals that match molecular beams, one of them RPBE), the mean absolute error was 0.41 eV (46% of the mean size) in rev-vdW-DF2, 0.50 (55%) in r²SCAN+rVV10, 0.35 (39%) in optB88-vdW and 0.16 (18%) in RPBE. On average rev-vdW-DF2 put the 7 from the gas 0.56 eV (77%) too low, the 5 splittings on the surface 0.29 eV (31%) too low and the 3 recombinations 0.28 eV (22%) too high. In rev-vdW-DF2, 29 differences between them of over 0.2 eV (0.87 on average) were 58% off, and 86% had the right sign. So rev-vdW-DF2 missed our pass mark (0.2 eV and 25%, with differences under 50% off and 85% right in sign). RPBE met it. Trends between faces are barely tested. No measured case had a halogen, a precursor or a large ligand, or was on Mo or a silicide.", "In all 26 whole reactions that were checked against tabulated enthalpies (of metal halides, carbonyls and RuO₄), all four methods put the way from the gaseous precursor to the film too far uphill, by a mean 1.6 to 1.9 eV a molecule (47% to 57% of the mean size). Their spread doesn't show this error, and how it's shared among the steps is unknown.", "A random 162 steps were searched again on PET-MAD alone, about three times as hard and from another seed. In rev-vdW-DF2 its top was over 0.1 eV lower (about 14% of a typical barrier) in 24, and that much higher in 11. Only 10 of the lower ones were converged saddles that lead to the products, and those were at most 0.5 eV lower.", "As a test of the program alone, VASP made r²SCAN+rVV10 single points on the same structures for 1099 steps of smaller fragments without spin. Its barriers differed from our DFT code's by a mean 0.004 eV (0.6% of their mean size), and by at most 0.03."], "outcome": "The top is a saddle that was converged on DFT's forces, with a negative curvature along its mode. DFT relaxations from its two sides gave the structures before and after it. Those could stop at 0.05 eV/Å, so either may be a shelf and no true minimum.", "top_above_the_reactants_eV": {"r²SCAN+rVV10": 1.76, "optB88-vdW": 1.37, "RPBE": 1.24}, "reaction_energy_eV": {"rev-vdW-DF2": 0.33, "r²SCAN+rVV10": 0.36, "optB88-vdW": 0.29, "RPBE": -0.07, "range": "0.43 eV, 164% of their mean size (0.07 eV without RPBE)", "signs": "differ, but only by RPBE's"}, "rates": {"about": "By transition-state theory, at kT/h over the highest in free energy of the top and the two sides, with no tunnelling, diffusion or count of equivalent paths. Where two fragments meet, a constant is per site, and is to be multiplied by both coverages. The adsorbate's atoms vibrate harmonically on a rigid slab, with imaginary modes and those under 50 cm⁻¹ raised to that, which understates the entropy of what is loosely bound.", "°C": [200, 300, 400], "forward": {"rev-vdW-DF2_zero_point_change_to_the_top_eV": -0.02, "rev-vdW-DF2_prefactor_over_the_top_at_300_°C_per_s": "5.4e+13", "log10_rate_constant_per_s": {"rev-vdW-DF2": [-2.6, 0.3, 2.4], "r²SCAN+rVV10": [-4.9, -1.6, 0.8], "optB88-vdW": [-0.8, 1.8, 3.7], "RPBE": [0.6, 3.0, 4.6], "range": [5.5, 4.6, 3.8], "range_without_RPBE": [4.1, 3.4, 2.9]}}, "backward": {"rev-vdW-DF2_zero_point_change_to_the_top_eV": 0.0, "rev-vdW-DF2_prefactor_over_the_top_at_300_°C_per_s": "1.2e+12", "log10_rate_constant_per_s": {"rev-vdW-DF2": [-0.8, 1.4, 3.0], "r²SCAN+rVV10": [-2.8, -0.2, 1.6], "optB88-vdW": [0.5, 2.5, 4.0], "RPBE": [-1.9, 0.5, 2.2], "range": [3.3, 2.7, 2.4], "range_without_RPBE": [3.3, 2.7, 2.4]}}}, "in_rev-vdW-DF2": {"apart": {"Al(CH3CH(CH2)CH3)(Cp)*": "Al to 2 Al and 2 Co; C to 1 Al and 1 Co (×2); C to 1 Co (×2); C to 1 Al", "Al(Cp)*": "Al to 2 Al and 2 Co", "CH3CH(CH2)CH3*": "C to 1 Al and 2 Co"}, "along_the_path": {"before": {"eV_against_the_top_on_the_structures_mesh": -0.45, "parting_Al1–C2_Å": 1.99, "bonded": "Al to 2 Al and 1 Co; C to 1 Co"}, "top": {"eV_against_the_top_on_the_structures_mesh": 0.0, "parting_Al1–C2_Å": 2.39, "bonded": "Al to 2 Al and 2 Co; C to 1 Co"}, "after": {"eV_against_the_top_on_the_structures_mesh": -1.09, "parting_Al1–C2_Å": 5.71, "bonded": "Al to 2 Al and 2 Co; C to 1 Al and 2 Co; H to 1 Co"}}, "at_the_top": {"bonds_to_the_slab_Å": {"Al1–Co(s)": [2.35, 2.4], "Al1–Al(s)": [2.79, 2.84], "C2–Co(s)": [2.21]}, "own_bonds_Å": {"Al1–C2": 2.39, "C2–C5": 1.56, "C5–C11": 1.52, "C15–C17": 1.41, "Al1–C19": 2.15, "C17–C19": 1.42, "Al1–C21": 2.18, "C19–C21": 1.47, "C15–C23": 1.4, "C21–C23": 1.42}, "bader_charge_e": 0.48, "bader_charges_e": {"Al1": 1.71, "C2": -0.49, "C5": 0.08, "C7": 0.02, "C11": 0.0, "C15": -0.05, "C17": -0.07, "C19": -0.38, "C21": -0.37, "C23": -0.06}, "work_function_eV": {"clean": 5.01, "with_it": 4.49}, "d_band_centre_of_the_bonded_atoms_when_clean_eV": -0.72, "largest_move_of_a_slab_atom_Å": 0.26, "wavenumbers_cm-1": "145i 26 46 60 75 101 110 122 144 147 178 189 203 228 252 287 358 389 456 473 556 567 605 723 757 770 772 819 825 843 896 897 904 939 970 974 1013 1046 1059 1061 1110 1133 1150 1188 1240 1284 1294 1325 1328 1346 1347 1367 1420 1426 1434 1439 1446 1447 2473 2880 2898 2921 2945 2964 2985 2992 3002 3108 3110 3122 3128 3136"}}, "notes": ["Whatever has over nine atoms other than H is in a wider cell than the rest. Each energy is taken against its own cell's clean slab."], "doubts": ["Some of these results are doubtful; see the notes after them."], "notes_on_the_results": {"doubts": ["Al(CH3CH(CH2)CH3)(Cp)* had the program's warning on its electronic state: unconfirmed nonmagnetic state.", "Al(CH3CH(CH2)CH3)(Cp)* has a ring that lies on the slab, and holds its Al by only one carbon, so it's well on the way to splitting."]}, "run_times": ["a search for a fragment's poses with the learned potential PET-MAD (136 atoms): 2,175 s on 16 vCPUs (AMD EPYC).", "a search for a step's saddles with the learned potential PET-MAD (136 atoms): 2,955 s on 16 vCPUs (AMD EPYC).", "rev-vdW-DF2 search for a saddle and its ends in our DFT code, with the learned potential PET-MAD choosing the steps, 2 runs (136 atoms): 1,013 to 1,438 s each on 16 vCPUs (AMD EPYC).", "rev-vdW-DF2 relaxation of a slab in our DFT code (112 atoms): 90 s on 16 vCPUs (AMD EPYC).", "rev-vdW-DF2 single point on a slab in our DFT code, with a search for lower electronic states, 3 runs (112 to 136 atoms): 39 to 2,703 s each on 16 vCPUs (AMD EPYC).", "r²SCAN+rVV10 single point on a slab in our DFT code, with a search for lower electronic states, 2 runs (112 to 136 atoms): 194 to 229 s each on 16 vCPUs (AMD EPYC).", "optB88-vdW single point on a slab in our DFT code, with a search for lower electronic states, 2 runs (112 to 136 atoms): 51 to 59 s each on 16 vCPUs (AMD EPYC).", "RPBE single point on a slab in our DFT code, with a search for lower electronic states, 2 runs (112 to 136 atoms): 35 to 37 s each on 16 vCPUs (AMD EPYC).", "searches for saddles and their ends with a learned potential, and not DFT (136 atoms): 35 s on one shared H100.", "rev-vdW-DF2 force constants of an adsorbate by finite differences in our DFT code, 4 runs (136 atoms): 1,221 to 1,538 s each on 16 vCPUs (AMD EPYC)."]}